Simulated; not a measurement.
{"formula": "In4GaSn", "space_group": "P4/mmm", "property": "electric field gradients and quadrupole couplings", "method": {"name": "r²SCAN", "program": "dft", "known_error": "In our tests on 74 crystals, 83 quadrupole couplings of various elements lay typically 10% from the measured ones, and within 25% four times in five, though small ones can be far off."}, "notes": ["The gradients are for atoms at rest. Vzz is the tensor's principal value of largest size. A coupling is the size of eQVzz/h, for the isotope's tabulated quadrupole moment Q (Stone, IAEA, INDC(NDS)-0833, 2021). A site's number counts its element's sites in the structure's order.", "Spin–orbit coupling is left out, which can move the gradients at and beside In and Sn. In our tests it moved some heavy elements' by next to nothing, and Bi's in Bi₂Se₃ by over half.", "The remaining notes are on the crystal's structure and ground state.", "r²SCAN puts grey tin, the reference for Sn, about 0.1 eV per atom too far below white tin, the metal (against the real difference in Mehl et al., arXiv:2010.07168). So a metal's formation energy can be about 0.1 eV too high for each Sn atom, as our fit to measured intermetallics also finds, with a wide scatter. That changes its energy above the hull only where elemental Sn is a competing phase."], "caution": "Some of these results are doubtful; see the notes after them.", "structure": {"cell": {"a": 3.96, "c": 9.655}, "sites": [["In", "2g", 0, 0, 0.3265], ["In", "2h", 0.5, 0.5, 0.1569], ["Ga", "1a", 0, 0, 0], ["Sn", "1d", 0.5, 0.5, 0.5]], "relaxed_in": "r²SCAN", "starting_structure": "a calculated one from the Alexandria database"}, "values": {"sites": {"In1": {"Vzz_1e21_V_per_m2": -0.98, "asymmetry": 0.0, "isotope": "115In", "quadrupole_coupling_size_MHz": 18.4, "highest_NQR_line_MHz": 3.06}, "In2": {"Vzz_1e21_V_per_m2": -3.29, "asymmetry": 0.0, "isotope": "115In", "quadrupole_coupling_size_MHz": 61.5, "highest_NQR_line_MHz": 10.2}, "Ga": {"Vzz_1e21_V_per_m2": -0.74, "asymmetry": 0.0, "Vzz_axis": "along c (towards a neighbouring In)", "isotope": "69Ga", "quadrupole_coupling_size_MHz": 3.04, "highest_NQR_line_MHz": 1.52}, "Sn": {"Vzz_1e21_V_per_m2": 1.61, "asymmetry": 0.0}}}, "ground_state": {"method": "r²SCAN", "program": "dft", "energy_above_hull_meV_per_atom": 93, "magnetic_order": "none"}, "notes_on_the_results": {"notes": ["By Löwdin's projections, Ga's p orbital along the axis of Vzz holds 0.60 electrons, and the two across it 0.56 each on average. These counts move charge from anions to cations, so they compare only between sites with like neighbours, and to about 0.03 electron. In our tests an imbalance of under 0.2 electron followed the gradient poorly.", "At In1, In2 and Sn, a coarser mesh of k-points may change the gradient by up to a quarter, or by 0.04 × 10²¹ V/m² where it is small."]}, "run_times": {"this_property": ["r²SCAN single point with electric field gradients (6 atoms, 2,700 k-points): 11 s on 16 vCPUs (AMD EPYC).", "r²SCAN single point with electric field gradients (6 atoms, 1,280 k-points): 23 s on 4 vCPUs (Intel Xeon).", "r²SCAN single point (6 atoms, 588 k-points): 13 s on 4 vCPUs (AMD EPYC).", "Together these used 5.3 vCPU-minutes."]}}